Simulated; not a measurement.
{"formula": "Zr8Cu3Zn", "space_group": "P4/mmm", "property": "relaxed structure and formation energy", "method": {"name": "r²SCAN", "program": "dft", "known_error": "On alloys and other crystals with few anions or none in our tests, it missed measured formation enthalpies by 0.05 eV per atom and volumes by 1.5% on average. Its competing phases and elements may have used any of our builds. Put on one zero, their energies agreed within 0.13 meV per atom in nine of ten, but about one magnetic run in fifty ended in another state."}, "notes": ["A learned potential took the relaxation's first steps, and DFT finished it. No distortion of lower symmetry was looked for, except any that an order of spins or orbitals brings, so the crystal may be unstable against one.", "The hull is built from a list of measured and predicted phases of these elements, in the same method. Most of those were relaxed by a learned potential and then loosely by DFT, which in a few left the potential's cell as it was.", "In our tests the cohesive energies of 22 transition metals missed by 0.4 eV per atom on average, and a compound carries its elements' errors in proportion.", "The states at the Fermi level are averaged over about 0.1 eV.", "A label such as Zr1 counts that element's sites, in the structure's order.", "The formation energy is relative to ω-Zr (lower in r²SCAN than its usual form), fcc Cu and hcp Zn.", "Our list of phases has no other structure of this formula, so none was compared."], "structure": {"cell": {"a": 3.231, "c": 22.5}, "sites": [["Zr", "2g", 0, 0, 0.1717], ["Zr", "2g", 0, 0, 0.3239], ["Zr", "2h", 0.5, 0.5, 0.076], ["Zr", "2h", 0.5, 0.5, 0.4202], ["Cu", "1a", 0, 0, 0], ["Cu", "2h", 0.5, 0.5, 0.2477], ["Zn", "1b", 0, 0, 0.5]], "relaxed_in": "r²SCAN", "before_relaxation": {"source": "a guess, made by putting other elements into another crystal's structure, and relaxing or resizing it with learned potentials", "space_group": "P4/mmm", "cell": {"a": 3.255, "c": 22.189}, "sites": [["Zr", "2g", 0, 0, 0.1711], ["Zr", "2g", 0, 0, 0.323], ["Zr", "2h", 0.5, 0.5, 0.0758], ["Zr", "2h", 0.5, 0.5, 0.4192], ["Cu", "1a", 0, 0, 0], ["Cu", "2h", 0.5, 0.5, 0.247], ["Zn", "1b", 0, 0, 0.5]]}}, "values": {"formation_energy_eV_per_atom": -0.144, "energy_above_hull_meV_per_atom": 6, "cohesive_energy_eV_per_atom": 5.03, "band_gap_eV": 0.0, "states_at_fermi_level_per_eV_per_atom": 0.67, "unenhanced_sommerfeld_coefficient_mJ_per_K2_per_mol_of_atoms": 1.58, "density_g_per_cm3": 6.97, "volume_Å3_per_atom": 19.58, "magnetic_order": "none", "dimensions_of_bonding": 3, "is_polar": false, "nearest_neighbours_Å": {"Zr–Cu": 2.85, "Zr–Zn": 2.91}, "neighbours": {"Zr1, Zr2 and Zr3": "4 Cu at 2.85 to 2.86 Å and 9 Zr at 3.14 to 3.42 Å", "Zr4": "4 Zn at 2.91 Å and 9 Zr (4 at 3.15, 4 at 3.23 and 1 at 3.59 Å)", "Cu1 and Cu2": "8 Zr at 2.85 to 2.86 Å and 4 Cu at 3.23 Å [distorted cuboctahedron]", "Zn": "8 Zr at 2.91 Å and 4 Zn at 3.23 Å"}, "lowest_mixture_of_other_formulas": [{"formula": "Zr2Cu", "space_group": "I4/mmm", "share_of_atoms": 0.75, "formation_energy_eV_per_atom": -0.128, "structure_is_from": "the Materials Project"}, {"formula": "ZrZn", "space_group": "Pm-3m", "share_of_atoms": 0.167, "formation_energy_eV_per_atom": -0.322, "structure_is_from": "the Materials Project"}, {"formula": "Zr", "share_of_atoms": 0.083}], "energy_above_that_mixture_meV_per_atom": 6}, "notes_on_the_results": {"notes": ["The relaxed crystal is itself among the listed phases, one built by analogy with a form of Ti₈NiCu₃.", "No lower state came from starting with parallel or opposed spins."]}, "run_times": {"relaxation_and_ground_state": ["The learned potential PET-MAD, first guess at the structure, which DFT may not use (12 atoms): 14 s on 4 vCPUs (Intel Xeon).", "r²SCAN single point, 12 runs (12 atoms): from 9 s (128 k-points, light settings) to 30 s (128 k-points, spin-polarised, light settings) on 4 vCPUs, summing to 4.0 min.", "r²SCAN single point (24 atoms, 64 k-points, spin-polarised, light settings): 19 s on 16 vCPUs (AMD EPYC).", "r²SCAN relaxation (12 atoms, 162 k-points, 6 steps): 10 s on 16 vCPUs (AMD EPYC).", "r²SCAN single point with band energies (12 atoms, 196 k-points, bands at 102 k-points): 11 s on 16 vCPUs (AMD EPYC).", "Together these used 28 vCPU-minutes."]}}